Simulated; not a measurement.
{"formula": "RbLi2SbI6", "space_group": "R-3", "property": "effective masses", "method": {"name": "r²SCAN+rVV10 without spin–orbit coupling or phonons, as the bare bands' conductivity masses, averaged over each edge's carriers at 300 K", "program": "The DFT code and BoltzTraP2 26.3.1"}, "notes": ["A carrier's mass is the harmonic mean over directions.", "The distance to the next band is the least at one k-point, among the states within 0.1 eV of the edge.", "Spin–orbit coupling on its heavy atoms can change the masses markedly.", "Coordinates of k are in the reciprocal axes of the conventional cell.", "The remaining notes are on the crystal's structure and ground state.", "The gap of a halide in r²SCAN+rVV10 is typically 25 to 35% too narrow, by our tests.", "With spin–orbit coupling a gap in r²SCAN+rVV10 is usually too narrow, so it needn't be nearer the real one than the gap without."], "caution": "Some of these results are doubtful; see the notes after them.", "structure": {"cell": {"a": 7.439, "c": 25.842}, "sites": [["Rb", "3a", 0, 0, 0], ["Li", "6c", 0, 0, 0.1669], ["Sb", "3b", 0, 0, 0.5], ["I", "18f", -0.002, 0.3252, 0.7673]], "relaxed_in": "r²SCAN+rVV10", "starting_structure": "a calculated one from the Alexandria database"}, "values": {"electron_mass_mₑ": 3.6, "electron_masses_by_direction_mₑ": {"in the ab plane": 3.4, "along c": 4.0}, "electron_density_of_states_mass_mₑ": 9.1, "effective_density_of_conduction_states_at_300_K_per_cm3": 6.9e+20, "conduction_bottom_at": "zone-boundary point k = (0.5, 0, 0.5)", "distance_to_the_next_conduction_band_eV": 0.0, "hole_mass_mₑ": 2.2, "hole_masses_by_direction_mₑ": {"in the ab plane": 1.5, "along c": 42}, "hole_density_of_states_mass_mₑ": 9.2, "effective_density_of_valence_states_at_300_K_per_cm3": 7e+20, "valence_top_at": "near k = (0.19, 0.07, 0.53)", "distance_to_the_next_valence_band_eV": 0.34}, "ground_state": {"method": "r²SCAN+rVV10", "program": "dft", "energy_above_hull_meV_per_atom": 33, "magnetic_order": "none"}, "notes_on_the_results": {"notes": ["HSE06 puts the conduction bottom at zone-boundary point k = (0, 0, 1.5), so the electrons' masses may differ from these."], "on_the_method": {"known_error": "We have no test on bands as narrow as its electrons', whose masses depend strongly on the functional, and whose real carriers often hop as small polarons, while in our tests the holes' masses of nine semiconductors were 13% off HSE06's."}}, "run_times": {"this_property": ["r²SCAN+rVV10 single point with band energies, 5 runs (10 atoms, 25 k-points): from 7 s (bands at 35 k-points) to 34 s (bands at 320 k-points) on 16 vCPUs, summing to 1.7 min.", "r²SCAN+rVV10 single point with band energies, 2 runs (10 atoms, 25 k-points): 10 s (bands at 1 k-point) and 21 s (bands at 27 k-points) on 4 vCPUs (Intel Xeon).", "BoltzTraP2, band interpolation and Boltzmann transport (10 atoms, 6 bands, 559 irreducible k-points): 20 s on 4 vCPUs (Intel Xeon).", "Together these used 31 vCPU-minutes."]}}